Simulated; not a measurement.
{"material": "amorphous SiO₂/largely crystalline HfO₂ with an oxide layer of 75% Ti and 25% V", "family": "dipole layers between amorphous silica and largely crystalline hafnia", "design": {"dopant": "V", "codopant": "Ti", "share": 75}, "added_cations_1e14_per_cm2": {"Ti": 5.44, "V": 1.81}, "method": "Learned potentials made this structure. NEP89 quenched the two films, and PET-MAD relaxed them, and then, with every mass set to 25 u, melted the middle of the stack at 5000 K, held it at 3200 K for 4.5 ps, cooled it to 1400 K in 9 ps and then to 100 K, and relaxed it. r²SCAN at 500 eV (PAW, Γ point, dipole correction) then relaxed it for up to 12 steps, towards 0.12 eV/Å. Atoms tagged 0 stayed where the potentials put them, and those tagged 2 moved as one body. The undoped stacks' and crystalline oxides' values were calculated beforehand in the DFT code, with the same PAW files. A threshold shift is the vacuum step of a blank, which is the same stack with a layer of HfO₂, less this stack's.", "check_against_measurements": "This method missed its check: for six elements, differences between mean shifts were 0.32 V off, where 0.25 was allowed and predicting no change gives 0.44. That supports a large change's direction, and not its size. The other quantities are unchecked. Measured with Ti alone, in other stacks: about +0.25 V for 1 nm of its oxide (Maeng et al., Applied Physics Letters 96, 082905, 2010). No measured shift was compared for V.", "limits": "There is no silicon channel, gate metal or fixed charge, and the layer was put at the interface by hand. The potentials have no explicit long-range electrostatics. PET-MAD's energies favour large dipoles more than r²SCAN's do, so it probably exaggerates differences between layers. The slab's free faces can set its gap. The melt's height is fixed by an assumed volume for each oxide, which the added thickness mostly repeats.", "note": "This is one small glass. Its step scatters from glass to glass by 0.6 to 1.2 V, depending on the layer, so only the mean of many is a prediction. A state's shares are as the DFT code divides it among the atoms, and another division would give other shares.", "zero_of_the_shifts": "The blank only adds HfO₂ to HfO₂, which should shift nothing, yet its vacuum step lies 0.26 ± 0.05 V from that of the stack with no layer, for an unknown cause. So the zero of these shifts is unsure by about that much, and those from the blank were mostly more negative than the measured ones. This layer's mean shift is negative from the blank and positive from the stack with no layer, so the calculation doesn't show which way it moves a threshold.", "threshold_shift_of_all_cells_V": {"mean": -0.18, "standard_error": 0.066, "cells": 126, "mean_from_the_stack_with_no_layer": 0.095}, "r2SCAN": {"vacuum_step_hafnia_less_silica_eV": -1.074, "slab_gap_eV": 2.557, "highest_filled_state_shares": {"O": 0.95, "Si": 0.0, "Hf": 0.05, "Ti": 0.0, "V": 0.0}, "lowest_empty_state_shares": {"O": 0.25, "Si": 0.02, "Hf": 0.0, "Ti": 0.01, "V": 0.71}, "threshold_shift_V": -0.603, "largest_force_left_eV_per_angstrom": 0.086, "dopants": {"Ti": {"effective_coordination_number": 4.4, "oxygen_bond_angstrom": 1.872, "share_of_its_oxygens_on_Si": 0.36, "share_of_its_oxygens_on_Hf": 0.59}, "V": {"effective_coordination_number": 3.82, "oxygen_bond_angstrom": 1.702, "share_of_its_oxygens_on_Si": 0.5, "share_of_its_oxygens_on_Hf": 0.38}}, "Si_O_Si_bridges": 42, "oxygens_on_one_Si": 12, "O_O_bonds": 0}, "structure_from_the_learned_potentials": {"cell_angstrom": [10.5, 10.5, 29.0], "elements": "O O O O Si O O Si Si Si O O Si O O O O Si Si O O O O O Si Si O Si O O O O O Si Si Si O Si Si Si Si O O O O O O Si O O O O O O O O O O Si Si Si O O Si O O Si O O O Si O O O Hf O O Hf O O O Hf O O Hf O Hf Hf O O O O Hf Hf Hf O O O Hf Hf O O O O O O O Hf Hf Hf Hf O O Hf Hf O O O O Hf O O Hf Hf O Hf O Hf O O O Hf O O O O O O Hf O O O O O O O O O O O Ti V O Ti Ti O V O O Ti O O Ti O Ti O O O O", "tags": "0100101111100111011011101001101010000000011100100110101000010000011011102121121212222122211211122112222222111111122211111211211212121212222212111111111111111111111111111", "positions_angstrom": [[6.782, 2.084, 7.373], [7.392, 3.317, 12.622], [2.41, 1.189, 8.17], [6.141, 0.869, 5.133], [2.197, 7.35, 13.308], [6.708, 7.78, 6.402], [5.409, 10.432, 12.032], [10.352, 1.94, 10.811], [9.956, 7.637, 12.312], [5.89, 3.841, 12.411], [1.084, 5.471, 10.461], [4.824, 8.987, 5.254], [7.979, 6.825, 6.82], [2.694, 6.013, 12.479], [4.985, 6.192, 9.368], [1.025, 8.036, 12.428], [10.348, 5.186, 8.055], [2.347, 0.48, 9.62], [8.528, 7.143, 9.748], [9.706, 1.882, 7.776], [1.245, 1.173, 10.566], [9.108, 8.582, 13.332], [7.057, 7.381, 10.342], [5.014, 4.557, 7.57], [5.119, 1.141, 10.988], [10.426, 5.354, 6.44], [1.465, 5.712, 5.988], [10.313, 4.879, 9.635], [2.094, 9.416, 9.24], [2.702, 5.34, 8.266], [9.53, 7.943, 10.76], [10.083, 3.88, 5.883], [10.24, 3.329, 10.024], [9.359, 0.531, 8.61], [7.016, 2.098, 5.76], [4.957, 0.007, 5.861], [5.346, 5.989, 5.312], [6.513, 0.741, 8.23], [1.21, 9.049, 7.894], [5.143, 7.518, 5.921], [9.977, 2.309, 6.229], [8.911, 5.589, 10.026], [10.31, 9.185, 15.622], [8.994, 6.939, 15.423], [9.336, 6.486, 5.944], [7.905, 10.429, 8.249], [3.697, 0.731, 10.399], [2.366, 6.455, 7.138], [0.948, 1.643, 5.894], [5.128, 2.583, 11.705], [6.135, 1.151, 9.737], [7.331, 5.355, 7.009], [7.744, 9.363, 15.507], [8.602, 1.874, 5.42], [3.527, 4.327, 10.328], [1.222, 7.476, 7.684], [6.362, 3.542, 5.36], [3.753, 7.246, 6.784], [2.174, 0.802, 6.574], [5.728, 6.577, 10.729], [5.979, 4.816, 6.29], [10.334, 9.829, 8.169], [5.356, 10.391, 7.459], [4.13, 4.898, 8.886], [1.809, 9.721, 6.546], [10.067, 4.779, 16.607], [2.301, 4.848, 11.361], [3.577, 0.885, 5.754], [9.275, 0.92, 10.171], [4.817, 7.716, 11.456], [8.986, 8.492, 14.951], [8.545, 7.534, 8.139], [7.661, 5.582, 22.04], [7.823, 9.833, 18.291], [2.409, 6.701, 22.337], [0.491, 10.144, 18.344], [10.01, 2.203, 14.943], [9.411, 1.449, 22.338], [9.372, 1.647, 20.194], [7.658, 8.108, 21.848], [2.23, 2.009, 16.951], [4.159, 4.117, 23.437], [4.151, 2.861, 21.854], [5.909, 8.073, 23.8], [2.408, 1.452, 22.338], [4.488, 6.854, 18.107], [5.911, 6.7, 22.332], [4.158, 9.366, 23.435], [2.412, 5.267, 23.867], [2.315, 6.997, 20.235], [10.228, 2.31, 17.87], [0.656, 8.107, 21.851], [7.669, 8.304, 19.737], [6.118, 5.733, 18.306], [9.556, 5.693, 18.443], [5.912, 5.265, 23.86], [0.657, 2.858, 21.856], [0.909, 4.309, 14.615], [4.119, 7.888, 19.72], [5.91, 1.45, 22.337], [9.41, 2.822, 23.808], [2.407, 8.074, 23.806], [5.909, 0.014, 23.863], [2.41, 0.016, 23.864], [4.159, 0.335, 22.045], [7.659, 2.858, 21.853], [5.959, 4.26, 19.566], [8.711, 2.943, 16.546], [7.539, 3.154, 19.723], [0.456, 3.04, 19.747], [3.491, 0.851, 15.612], [2.42, 9.72, 16.429], [7.462, 1.738, 15.324], [0.659, 9.363, 23.435], [7.66, 9.362, 23.434], [9.41, 0.012, 23.865], [4.732, 2.513, 15.868], [3.387, 8.455, 13.499], [6.148, 1.579, 20.166], [6.084, 0.472, 18.579], [9.591, 6.982, 20.114], [7.66, 0.333, 22.046], [2.357, 0.528, 18.413], [1.422, 3.822, 16.674], [9.408, 8.071, 23.803], [0.749, 8.346, 19.722], [2.678, 9.341, 19.453], [7.661, 4.116, 23.433], [5.749, 9.303, 19.606], [9.408, 5.265, 23.862], [2.31, 1.651, 14.228], [0.66, 4.114, 23.44], [9.345, 4.305, 19.953], [5.908, 2.825, 23.805], [7.826, 6.903, 18.266], [0.66, 0.331, 22.045], [0.661, 5.58, 22.046], [2.408, 2.825, 23.81], [9.411, 6.699, 22.333], [4.151, 8.11, 21.851], [7.694, 1.797, 18.085], [4.158, 5.584, 22.046], [6.022, 6.9, 20.204], [3.136, 4.658, 16.069], [5.796, 4.963, 16.405], [1.63, 7.186, 14.87], [6.224, 8.43, 13.587], [7.815, 0.653, 13.123], [5.964, 5.236, 11.584], [4.315, 0.551, 17.685], [9.684, 5.403, 14.66], [4.946, 8.876, 12.74], [0.555, 7.409, 17.853], [6.861, 0.11, 14.543], [1.216, 8.341, 16.285], [8.42, 4.152, 14.775], [4.671, 4.133, 15.486], [7.952, 4.365, 17.894], [5.03, 0.044, 14.695], [9.329, 0.358, 18.8], [9.419, 9.495, 20.092], [1.137, 4.521, 18.572], [1.012, 2.735, 13.644], [5.047, 4.236, 13.76], [8.476, 2.263, 13.65], [10.065, 2.155, 12.406], [9.784, 6.117, 12.932], [2.039, 1.713, 19.962], [1.828, 3.547, 12.182]]}, "structure_after_r2SCAN": {"cell_angstrom": [10.5, 10.5, 29.0], "elements": "O O O O Si O O Si Si Si O O Si O O O O Si Si O O O O O Si Si O Si O O O O O Si Si Si O Si Si Si Si O O O O O O Si O O O O O O O O O O Si Si Si O O Si O O Si O O O Si O O O Hf O O Hf O O O Hf O O Hf O Hf Hf O O O O Hf Hf Hf O O O Hf Hf O O O O O O O Hf Hf Hf Hf O O Hf Hf O O O O Hf O O Hf Hf O Hf O Hf O O O Hf O O O O O O Hf O O O O O O O O O O O Ti V O Ti Ti O V O O Ti O O Ti O Ti O O O O", "tags": "0100101111100111011011101001101010000000011100100110101000010000011011102121121212222122211211122112222222111111122211111211211212121212222212111111111111111111111111111", "positions_angstrom": [[6.782, 2.084, 7.373], [7.559, 3.271, 12.607], [2.41, 1.189, 8.17], [6.141, 0.869, 5.133], [2.431, 7.248, 13.224], [6.708, 7.78, 6.402], [5.547, 10.286, 11.911], [10.429, 1.906, 10.765], [10.248, 7.593, 12.222], [6.064, 3.784, 12.33], [1.173, 5.41, 10.449], [4.824, 8.987, 5.254], [7.979, 6.825, 6.82], [2.862, 5.885, 12.419], [4.963, 6.214, 9.366], [1.323, 8.001, 12.299], [10.348, 5.186, 8.055], [2.41, 0.444, 9.605], [8.619, 7.111, 9.742], [9.706, 1.882, 7.776], [1.284, 1.086, 10.548], [9.44, 8.538, 13.271], [7.147, 7.337, 10.335], [5.014, 4.557, 7.57], [5.182, 1.074, 10.997], [10.426, 5.354, 6.44], [1.465, 5.712, 5.988], [10.382, 4.849, 9.628], [2.145, 9.39, 9.21], [2.702, 5.34, 8.266], [9.689, 7.892, 10.708], [10.083, 3.88, 5.883], [10.338, 3.29, 9.978], [9.359, 0.531, 8.61], [7.016, 2.098, 5.76], [4.957, 0.007, 5.861], [5.346, 5.989, 5.312], [6.513, 0.741, 8.23], [1.21, 9.049, 7.894], [5.143, 7.518, 5.921], [9.977, 2.309, 6.229], [8.989, 5.558, 10.05], [10.652, 9.129, 15.564], [9.344, 6.866, 15.338], [9.336, 6.486, 5.944], [7.905, 10.429, 8.249], [3.739, 0.715, 10.42], [2.366, 6.455, 7.138], [0.948, 1.643, 5.894], [5.242, 2.477, 11.799], [6.155, 1.184, 9.723], [7.331, 5.355, 7.009], [8.075, 9.278, 15.433], [8.602, 1.874, 5.42], [3.602, 4.223, 10.279], [1.222, 7.476, 7.684], [6.362, 3.542, 5.36], [3.753, 7.246, 6.784], [2.174, 0.802, 6.574], [5.824, 6.504, 10.681], [5.979, 4.816, 6.29], [10.334, 9.829, 8.169], [5.356, 10.391, 7.459], [4.13, 4.898, 8.886], [1.809, 9.721, 6.546], [10.526, 4.783, 16.5], [2.394, 4.746, 11.318], [3.577, 0.885, 5.754], [9.293, 0.927, 10.167], [4.956, 7.575, 11.534], [9.332, 8.42, 14.886], [8.545, 7.534, 8.139], [8.157, 5.53, 21.91], [8.309, 9.761, 18.184], [2.905, 6.649, 22.206], [0.978, 10.101, 18.259], [10.28, 2.031, 14.834], [9.907, 1.398, 22.208], [9.878, 1.602, 20.056], [8.155, 8.056, 21.718], [2.667, 1.919, 16.795], [4.655, 4.066, 23.306], [4.647, 2.809, 21.723], [6.406, 8.022, 23.669], [2.905, 1.4, 22.208], [4.982, 6.784, 17.97], [6.407, 6.648, 22.201], [4.654, 9.315, 23.304], [2.908, 5.215, 23.736], [2.802, 6.947, 20.099], [10.738, 2.368, 17.703], [1.152, 8.056, 21.72], [8.131, 8.236, 19.612], [6.601, 5.654, 18.167], [10.029, 5.639, 18.35], [6.408, 5.214, 23.73], [1.153, 2.806, 21.725], [1.303, 4.095, 14.563], [4.617, 7.816, 19.583], [6.406, 1.398, 22.206], [9.906, 2.77, 23.678], [2.903, 8.022, 23.676], [6.405, -0.038, 23.733], [2.906, -0.036, 23.734], [4.655, 0.283, 21.914], [8.155, 2.806, 21.722], [6.442, 4.207, 19.455], [9.146, 2.886, 16.454], [8.015, 3.097, 19.608], [0.942, 3.008, 19.636], [3.796, 0.736, 15.419], [2.8, 9.617, 16.308], [7.754, 1.69, 15.28], [1.155, 9.311, 23.305], [8.156, 9.31, 23.303], [9.906, -0.039, 23.734], [5.022, 2.424, 15.547], [3.64, 8.296, 13.562], [6.634, 1.508, 20.029], [6.558, 0.412, 18.438], [10.081, 6.938, 19.994], [8.156, 0.281, 21.916], [2.862, 0.474, 18.293], [1.837, 3.753, 16.605], [9.905, 8.019, 23.672], [1.26, 8.293, 19.609], [3.181, 9.279, 19.311], [8.157, 4.064, 23.303], [6.219, 9.248, 19.458], [9.905, 5.213, 23.732], [2.566, 1.394, 14.025], [1.156, 4.063, 23.309], [9.821, 4.245, 19.858], [6.405, 2.774, 23.674], [8.301, 6.845, 18.149], [1.156, 0.28, 21.915], [1.158, 5.528, 21.916], [2.904, 2.773, 23.68], [9.908, 6.647, 22.203], [4.647, 8.058, 21.72], [8.178, 1.74, 17.966], [4.655, 5.532, 21.915], [6.513, 6.845, 20.074], [3.55, 4.636, 16.024], [6.253, 4.748, 16.326], [1.786, 7.016, 14.748], [6.533, 8.317, 13.501], [8.012, 0.599, 13.057], [6.129, 5.074, 11.361], [4.793, 0.494, 17.516], [10.127, 5.357, 14.579], [5.193, 8.779, 12.772], [1.003, 7.365, 17.743], [7.174, 0.06, 14.524], [1.578, 8.256, 16.164], [8.868, 4.087, 14.668], [5.035, 4.083, 15.377], [8.434, 4.312, 17.803], [5.337, -0.128, 14.535], [9.815, 0.257, 18.727], [9.897, 9.434, 20.006], [1.607, 4.503, 18.485], [1.254, 2.536, 13.58], [5.307, 4.355, 13.663], [8.69, 2.225, 13.586], [10.21, 2.121, 12.361], [10.145, 6.071, 12.854], [2.533, 1.673, 19.818], [1.953, 3.418, 12.094]]}, "run_times": ["melt and quench of 2 cells with the learned potential PET-MAD, 64 runs (169 atoms): 1,965 to 6,290 s each on 4 vCPUs (AMD EPYC, Intel Xeon).", "r²SCAN relaxation, 128 runs (169 atoms): 113 to 1,026 s each on 16 vCPUs (AMD EPYC, Intel Xeon).", "HSE06 single point, 4 runs (169 atoms): 698 to 1,092 s each on 16 vCPUs (AMD EPYC, Intel Xeon)."]}